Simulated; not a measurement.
{"series": "Ions by the loss of OH from CrOₙ(OH)2, in the gas", "what_changes": "the number of O ligands, n", "about": "These values are gathered from the members' own records, and the series may have further members that aren't given here. A pair of members is compared in the methods that have both. The methods disagree on it if two put it in opposite orders, each by more than any stated margin, and it's otherwise too close to tell if one is within that margin. Signs are counted likewise. A percentage is null where the mean size is within the margin. Agreement between methods doesn't show that they're right.", "quantities": [{"quantity": "the threshold at 0 K of dissociative attachment, with the electron on what is lost, in eV", "methods_and_checks": ["A threshold is the least energy that an electron has to bring for the parts at rest, with no barrier or resonance calculated, and a negative one means that the step gives out energy. Single points in PySCF, in a triple-zeta basis with diffuse functions (quadruple zeta for CCSD(T)), on ωB97X-D3(BJ) structures, with a shared spin–orbit shift and, unless the value is vertical, zero-point energy. A member may never have been made. Each ion has the lowest form that any start reached. Other isomers weren't searched for, and may lie lower. Thresholds of attachment aren't checked against measurements."], "members": [{"member": "e⁻ + Cr(OH)2 → Cr(OH) + OH⁻", "ωB97M-V": 2.39, "PBE0-D3(BJ)": 2.4, "r²SCAN-D4": 2.43, "B2GP-PLYP-D3(BJ)": 2.45, "CCSD(T)": 2.53}, {"member": "e⁻ + CrO2(OH)2 → CrO2(OH) + OH⁻", "note": "ωB97M-V is 0.56 eV from CCSD(T) for this value, so the main value is unsure. CCSD(T) is unsure, since its triples move it by 0.84 eV for this value. Its own record has more doubts.", "ωB97M-V": 1.48, "PBE0-D3(BJ)": 1.71, "r²SCAN-D4": 2.18, "B2GP-PLYP-D3(BJ)": 4.48, "CCSD(T)": 2.05}], "agreement": {"margin": 0.05, "all methods": {"on_each_member's_sign": {"agree": 2, "disagree": 0}, "on_each_pair's_order": {"agree": 0, "disagree": 1}}, "PBE0-D3(BJ) against ωB97M-V": {"on_each_member's_sign": {"agree": 2, "disagree": 0}, "on_each_pair's_order": {"agree": 1, "disagree": 0}, "mean_difference": 0.12, "mean_absolute_difference_as_percent_of_the_mean_size": 6.2, "mean_absolute_difference_in_changes_between_members_as_percent_of_their_mean_size": 24.2}, "r²SCAN-D4 against ωB97M-V": {"on_each_member's_sign": {"agree": 2, "disagree": 0}, "on_each_pair's_order": {"agree": 1, "disagree": 0}, "mean_difference": 0.37, "mean_absolute_difference_as_percent_of_the_mean_size": 19.1, "mean_absolute_difference_in_changes_between_members_as_percent_of_their_mean_size": 72.5}, "B2GP-PLYP-D3(BJ) against ωB97M-V": {"on_each_member's_sign": {"agree": 2, "disagree": 0}, "on_each_pair's_order": {"agree": 0, "disagree": 1}, "mean_difference": 1.53, "mean_absolute_difference_as_percent_of_the_mean_size": 79.1, "mean_absolute_difference_in_changes_between_members_as_percent_of_their_mean_size": 323.1}, "CCSD(T) against ωB97M-V": {"on_each_member's_sign": {"agree": 2, "disagree": 0}, "on_each_pair's_order": {"agree": 1, "disagree": 0}, "mean_difference": 0.355, "mean_absolute_difference_as_percent_of_the_mean_size": 18.3, "mean_absolute_difference_in_changes_between_members_as_percent_of_their_mean_size": 47.3}}}, {"quantity": "the threshold at 0 K of dissociative ionisation, in eV", "methods_and_checks": ["A threshold is the least energy that an electron has to bring for the parts at rest, with no barrier or resonance calculated, and a negative one means that the step gives out energy. Single points in PySCF, in a triple-zeta basis with diffuse functions (quadruple zeta for CCSD(T)), on ωB97X-D3(BJ) structures, with a shared spin–orbit shift and, unless the value is vertical, zero-point energy. A member may never have been made. Each ion has the lowest form that any start reached. Other isomers weren't searched for, and may lie lower. The check that follows covers only the members that are marked as within it. On 16 measured thresholds of dissociative ionisation (of halomethanes, three hydrides and three carbonyls), ωB97M-V is off by a mean of 0.25 eV (2.1%), which passes the limit of 3% that was set beforehand, as do its trends."], "members": [{"member": "e⁻ + Cr(OH)2 → Cr(OH)⁺ + OH + 2 e⁻", "ωB97M-V": 11.59, "PBE0-D3(BJ)": 11.64, "r²SCAN-D4": 11.88, "B2GP-PLYP-D3(BJ)": 11.65, "CCSD(T)": 11.86}, {"member": "e⁻ + CrO2(OH)2 → CrO2(OH)⁺ + OH + 2 e⁻", "ωB97M-V": 13.63, "PBE0-D3(BJ)": 13.65, "r²SCAN-D4": 13.78, "B2GP-PLYP-D3(BJ)": 13.37, "CCSD(T)": 13.66}], "agreement": {"margin": 0.05, "all methods": {"on_each_member's_sign": {"agree": 2, "disagree": 0}, "on_each_pair's_order": {"agree": 1, "disagree": 0}}, "PBE0-D3(BJ) against ωB97M-V": {"on_each_member's_sign": {"agree": 2, "disagree": 0}, "on_each_pair's_order": {"agree": 1, "disagree": 0}, "mean_difference": 0.035, "mean_absolute_difference_as_percent_of_the_mean_size": 0.3, "mean_absolute_difference_in_changes_between_members_as_percent_of_their_mean_size": 1.5}, "r²SCAN-D4 against ωB97M-V": {"on_each_member's_sign": {"agree": 2, "disagree": 0}, "on_each_pair's_order": {"agree": 1, "disagree": 0}, "mean_difference": 0.22, "mean_absolute_difference_as_percent_of_the_mean_size": 1.7, "mean_absolute_difference_in_changes_between_members_as_percent_of_their_mean_size": 6.9}, "B2GP-PLYP-D3(BJ) against ωB97M-V": {"on_each_member's_sign": {"agree": 2, "disagree": 0}, "on_each_pair's_order": {"agree": 1, "disagree": 0}, "mean_difference": -0.1, "mean_absolute_difference_as_percent_of_the_mean_size": 1.3, "mean_absolute_difference_in_changes_between_members_as_percent_of_their_mean_size": 15.7}, "CCSD(T) against ωB97M-V": {"on_each_member's_sign": {"agree": 2, "disagree": 0}, "on_each_pair's_order": {"agree": 1, "disagree": 0}, "mean_difference": 0.15, "mean_absolute_difference_as_percent_of_the_mean_size": 1.2, "mean_absolute_difference_in_changes_between_members_as_percent_of_their_mean_size": 11.8}}}, {"quantity": "the threshold at 0 K of dissociative attachment, with the electron on what remains, in eV", "methods_and_checks": ["A threshold is the least energy that an electron has to bring for the parts at rest, with no barrier or resonance calculated, and a negative one means that the step gives out energy. Single points in PySCF, in a triple-zeta basis with diffuse functions (quadruple zeta for CCSD(T)), on ωB97X-D3(BJ) structures, with a shared spin–orbit shift and, unless the value is vertical, zero-point energy. A member may never have been made. Each ion has the lowest form that any start reached. Other isomers weren't searched for, and may lie lower. Thresholds of attachment aren't checked against measurements."], "members": [{"member": "e⁻ + Cr(OH)2 → Cr(OH)⁻ + OH", "ωB97M-V": 3.35, "PBE0-D3(BJ)": 3.4, "r²SCAN-D4": 3.52, "B2GP-PLYP-D3(BJ)": 3.49, "CCSD(T)": 3.51}, {"member": "e⁻ + CrO2(OH)2 → CrO2(OH)⁻ + OH", "note": "ωB97M-V is 0.90 eV from CCSD(T) for this value, so the main value is unsure. CCSD(T) is unsure, since its triples move it by 1.43 eV for this value. Its own record has more doubts.", "ωB97M-V": 0.4, "PBE0-D3(BJ)": 0.6, "r²SCAN-D4": 1.5, "B2GP-PLYP-D3(BJ)": 2.34, "CCSD(T)": 1.3}], "agreement": {"margin": 0.05, "all methods": {"on_each_member's_sign": {"agree": 2, "disagree": 0}, "on_each_pair's_order": {"agree": 1, "disagree": 0}}, "PBE0-D3(BJ) against ωB97M-V": {"on_each_member's_sign": {"agree": 2, "disagree": 0}, "on_each_pair's_order": {"agree": 1, "disagree": 0}, "mean_difference": 0.125, "mean_absolute_difference_as_percent_of_the_mean_size": 6.7, "mean_absolute_difference_in_changes_between_members_as_percent_of_their_mean_size": 5.1}, "r²SCAN-D4 against ωB97M-V": {"on_each_member's_sign": {"agree": 2, "disagree": 0}, "on_each_pair's_order": {"agree": 1, "disagree": 0}, "mean_difference": 0.635, "mean_absolute_difference_as_percent_of_the_mean_size": 33.9, "mean_absolute_difference_in_changes_between_members_as_percent_of_their_mean_size": 31.5}, "B2GP-PLYP-D3(BJ) against ωB97M-V": {"on_each_member's_sign": {"agree": 2, "disagree": 0}, "on_each_pair's_order": {"agree": 1, "disagree": 0}, "mean_difference": 1.04, "mean_absolute_difference_as_percent_of_the_mean_size": 55.5, "mean_absolute_difference_in_changes_between_members_as_percent_of_their_mean_size": 61.0}, "CCSD(T) against ωB97M-V": {"on_each_member's_sign": {"agree": 2, "disagree": 0}, "on_each_pair's_order": {"agree": 1, "disagree": 0}, "mean_difference": 0.53, "mean_absolute_difference_as_percent_of_the_mean_size": 28.3, "mean_absolute_difference_in_changes_between_members_as_percent_of_their_mean_size": 25.1}}}]}